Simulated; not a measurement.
{"formula": "CsK2Sn2Br7", "space_group": "Imm2", "property": "effective masses", "method": {"name": "r²SCAN+rVV10 without spin–orbit coupling or phonons, as the bare bands' conductivity masses, averaged over each edge's carriers at 300 K", "program": "The DFT code and BoltzTraP2 26.3.1", "known_error": "In our tests against HSE06 with spin–orbit coupling, r²SCAN's mean masses were 8% off for the electrons of 12 semiconductors and 13% off for the holes of nine, which were mostly too light."}, "notes": ["A carrier's mass is the harmonic mean over directions.", "The distance to the next band is the least at one k-point, among the states within 0.1 eV of the edge.", "Spin–orbit coupling on its heavy atoms can change the masses markedly.", "Values are capped at 50 mₑ. A heavier mass is only rough, and the interpolation's noise can make it far too light.", "Coordinates of k are in the reciprocal axes of the conventional cell.", "The remaining notes are on the crystal's structure and ground state.", "The gap of a halide in r²SCAN+rVV10 is typically 25 to 35% too narrow, by our tests.", "With spin–orbit coupling a gap in r²SCAN+rVV10 is usually too narrow, so it needn't be nearer the real one than the gap without."], "caution": "The crystal's structure or ground state is in some doubt; see the notes after the results.", "structure": {"cell": {"a": 6.079, "b": 23.143, "c": 6.325}, "sites": [["Cs", "2a", 0, 0, 0], ["K", "4d", 0, 0.2593, 0.5526], ["Sn", "4d", 0, 0.3805, 1.0008], ["Br", "2b", 0, 0.5, 0.9056], ["Br", "4d", 0, 0.1147, 0.5027], ["Br", "4d", 0, 0.2503, 1.0558], ["Br", "4d", 0, 0.3982, 0.418]], "relaxed_in": "r²SCAN+rVV10", "starting_structure": "a calculated one from the Alexandria database"}, "values": {"electron_mass_mₑ": 0.35, "electron_masses_by_direction_mₑ": {"along a": 0.13, "along c": 1.5, "along b": "over 50"}, "electron_density_of_states_mass_mₑ": 1.3, "effective_density_of_conduction_states_at_300_K_per_cm3": 3.8e+19, "conduction_bottom_at": "zone-boundary point k = (0.5, 0.5, 0.5)", "distance_to_the_next_conduction_band_eV": 0.29, "hole_mass_mₑ": 0.53, "hole_masses_by_direction_mₑ": {"along a": 0.22, "along c": 0.94, "along b": "over 50"}, "hole_density_of_states_mass_mₑ": 1.3, "effective_density_of_valence_states_at_300_K_per_cm3": 3.8e+19, "valence_top_at": "zone-boundary point k = (0.5, 0.5, 0.5)", "distance_to_the_next_valence_band_eV": 0.44}, "ground_state": {"method": "r²SCAN+rVV10", "program": "dft", "energy_above_hull_meV_per_atom": 49, "magnetic_order": "none"}, "notes_on_the_results": {"notes": ["Electrons, whose edge lies at the zone-boundary point k = (0.5, 0.5, 0.5): 0.13 mₑ along a, 1.53 along c and 340 along b, with a harmonic mean of 0.35. Their density-of-states mass, with all bands and valleys, is 1.32 mₑ. At the edge's own wavevector, the next band lies 0.32 eV higher. Among the states within 0.1 eV of the edge, that vertical distance falls to about 0.29 eV.", "Holes, whose edge lies at the zone-boundary point k = (0.5, 0.5, 0.5): 0.22 mₑ along a, 0.94 along c and 3100 along b, with a harmonic mean of 0.53. Their density-of-states mass, with all bands and valleys, is 1.33 mₑ. At the edge's own wavevector, the next band lies 0.46 eV lower. Among the states within 0.1 eV of the edge, that vertical distance falls to about 0.44 eV.", "The remaining notes are on the crystal's structure and ground state.", "The crystal's relaxation moved far from the starting structure."]}, "run_times": {"this_property": ["r²SCAN+rVV10 single point with band energies, 6 runs (12 atoms, 24 k-points): from 11 s (bands at 122 k-points) to 37 s (bands at 320 k-points) on 16 vCPUs, summing to 2.1 min.", "BoltzTraP2, band interpolation and Boltzmann transport (12 atoms, 5 bands, 645 irreducible k-points): 15 s on 4 vCPUs (AMD EPYC).", "Together these used 35 vCPU-minutes."]}}